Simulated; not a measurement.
{"formula": "NaGdMgWO6", "space_group": "P2_1", "property": "lattice thermal conductivity", "of": {"temperature_K": 300}, "method": {"name": "the phonons' Boltzmann equation with three-phonon, four-phonon and isotope scattering but none by spins, and wave-like tunnelling between branches, on forces from r²SCAN", "program": "The DFT code, phono3py 4.13 and FourPhonon 1.3, with our own scripts for the force constants", "known_error": "In our test of r²SCAN near 300 K on 44 crystals that are bonded in three dimensions, it lay typically 13% above single crystals' measured values and 50% above polycrystals', and one in ten was off by a factor of 2. None of those was a metal or a magnet, or held hydrogen."}, "notes": ["The crystal is taken as perfectly ordered, and any mixing of its elements on one kind of site, as in a solid solution, would usually lower the conductivity, and greatly if their masses differ widely.", "The conductivity is a mean over directions, for the perfect lattice as it is at 0 K, whether or not that survives to this temperature.", "The force constants were fitted to the forces in 142 randomly displaced supercells, with Born charges found by perturbation theory with PBEsol+U, on the crystal as relaxed in that, with a U of 6.2 eV on W.", "The forces are those of the antiferromagnetic state that was calculated, at 0 K. Heat that the spins carry is left out, and so is their scattering of phonons. That scattering would lower the lattice's part, above all where the spins are disordered. In our test at 300 K, MnF₂, MnO and MnTe, and NiO and Fe₂O₃ with a U, came out at 0.7 to 1.4 times their measured conductivities, but Cr₂O₃ at 3.4 times.", "The strongest bonds set the cubic forces' share, which says little of a loosely held atom.", "The carriers' medians are weighted by the heat that each mode carries, and that of the free path needn't be the product of the other two. These medians follow whichever modes still carry the heat, so more scattering can raise them.", "Branches are counted from the lowest at each wavevector.", "The phonons' mesh has 315 wavevectors, and a listed mode's share of the heat is that of all its equivalent wavevectors together. The modes nearest Γ also stand for the longer waves that the mesh misses, so their shares, and those of the lowest frequencies, depend on the mesh.", "Tunnelling between branches is in the conductivity, and is left out of the shares of the heat and of the medians.", "The heat capacity and the diffusivity too are the vibrations' alone.", "Wavevectors q are in the reciprocal axes of the conventional cell.", "The values leave out spin–orbit coupling.", "The remaining notes are on the crystal's structure and ground state.", "In a wide-gap oxide of Ti, V, Nb, Ta, Mo or W, the gap in r²SCAN is typically 0 to 15% below the measured edge of absorption, by our tests.", "r²SCAN can choose the wrong magnetic order, or give one to a crystal that really has none."], "structure": {"cell": {"a": 5.378, "b": 5.506, "c": 7.813, "beta": 90.31}, "sites": [["Na", "2a", 0.2467, 0, 0.001], ["Gd", "2a", 0.2618, 0.0876, 0.5005], ["Mg", "2a", 0.2504, 0.5377, 0.7537], ["W", "2a", 0.2409, 0.5318, 0.2348], ["O", "2a", 0.0465, 0.217, 0.7784], ["O", "2a", 0.0699, 0.2359, 0.2174], ["O", "2a", 0.1552, 0.5037, 0.4949], ["O", "2a", 0.3272, 0.5586, 0.011], ["O", "2a", 0.4466, 0.8073, 0.3087], ["O", "2a", 0.4699, 0.8311, 0.6914]], "relaxed_in": "r²SCAN", "starting_structure": "a calculated one from the Open Quantum Materials Database"}, "values": {"conductivity_W_per_m_K": 4.0, "conductivity_by_axis_W_per_m_K": {"a": 4.1, "b": 4.2, "c": 3.6}, "isotopically_pure_conductivity_W_per_m_K": 4.0, "conductivity_in_100_nm_grains_W_per_m_K": 2.6, "conductivity_by_axis_within_one_100_nm_grain_W_per_m_K": {"a": 2.7, "b": 2.9, "c": 2.3}, "frequency_below_which_heat_is_carried_in_100_nm_grains_cm-1": {"50%": 61, "90%": 182}, "percent_of_heat_by_the_lowest_three_branches_in_100_nm_grains": 81, "lattice_thermal_diffusivity_mm2_per_s": 1.4, "isochoric_heat_capacity_MJ_per_m3_K": 2.77, "heat_carriers": {"median_free_path_nm": 55, "median_speed_km_per_s": 2.9, "median_lifetime_ps": 16, "percent_of_heat_capacity_that_carries_half_the_heat": 0.4}, "frequency_below_which_heat_is_carried_cm-1": {"50%": 52, "90%": 118}, "percent_of_heat_by_frequency_cm-1": {"0 to 50": 48, "50 to 100": 40, "100 to 150": 3, "150 to 200": 2, "200 to 250": 1, "250 to 300": 1, "over 300": 5}, "percent_of_heat_by_branch": {"1": 29, "2": 31, "3": 27, "4": 1, "5": 1, "6": 1, "7 to 60": 10}, "modes_that_carry_the_most_heat": [{"branch": 3, "at": "q = (1/9, 0, 0)", "equivalent_wavevectors": 2, "frequency_cm-1": 40, "speed_km_per_s": 5.5, "lifetime_ps": 34, "percent_of_heat": 4.9}, {"branch": 3, "at": "q = (0, 1/7, 0)", "equivalent_wavevectors": 2, "frequency_cm-1": 48, "speed_km_per_s": 5.1, "lifetime_ps": 19, "percent_of_heat": 3.3}, {"branch": 2, "at": "q = (1/9, 1/7, 0)", "equivalent_wavevectors": 4, "frequency_cm-1": 36, "speed_km_per_s": 3.2, "lifetime_ps": 32, "percent_of_heat": 3.2}, {"branch": 1, "at": "q = (0, 0, 1/5)", "equivalent_wavevectors": 2, "frequency_cm-1": 27, "speed_km_per_s": 3.1, "lifetime_ps": 51, "percent_of_heat": 3.2}, {"branch": 1, "at": "q = (1/9, 1/7, 0)", "equivalent_wavevectors": 4, "frequency_cm-1": 34, "speed_km_per_s": 2.8, "lifetime_ps": 40, "percent_of_heat": 3.2}, {"branch": 3, "at": "q = (0, 0, 1/5)", "equivalent_wavevectors": 2, "frequency_cm-1": 48, "speed_km_per_s": 5.3, "lifetime_ps": 18, "percent_of_heat": 3.2}, {"branch": 2, "at": "q = (0, 0, 1/5)", "equivalent_wavevectors": 2, "frequency_cm-1": 29, "speed_km_per_s": 3.1, "lifetime_ps": 51, "percent_of_heat": 3.1}, {"branch": 3, "at": "q = (0, 1/7, 1/5)", "equivalent_wavevectors": 4, "frequency_cm-1": 66, "speed_km_per_s": 4.2, "lifetime_ps": 15, "percent_of_heat": 2.8}], "heat_capacity_weighted_anharmonic_linewidth_percent_of_frequency": 2.5, "cubic_forces_at_classical_thermal_displacements_percent_of_harmonic": 15, "four_phonon_percent_of_heat_carrying_phonons_scattering": 4, "tunnelling_percent_of_conductivity": 10}, "ground_state": {"method": "r²SCAN", "program": "dft", "energy_above_hull_meV_per_atom": 0, "magnetic_order": "antiferromagnetic"}, "notes_on_the_results": {"notes": ["The conductivity would be 4% higher without four-phonon scattering, and unchanged in the relaxation-time approximation.", "Our own correction for the longest sound waves, which phono3py's mesh samples poorly, gives 19% of the conductivity.", "The grains' walls are taken to scatter every phonon. The conductivity in grains includes 0.41 W/(m K) of tunnelling, which was calculated again with the walls' scattering added to the modes' widths. The values by axis within one grain include tunnelling.", "Tunnelling isn't calculated again for the mean values without four-phonon scattering and with one isotope of each element, but is held at 0.41 W/(m K).", "By the fitted force constants, the lowest optical mode at Γ is 90 cm⁻¹, moving the atoms mostly along a, with 53% of its kinetic energy on W, 27% on Gd and 11% on O; and the lowest mode of the waves that double the cell, at q = (0, 0, 1/2), is 53 cm⁻¹, moving the atoms mostly along b, with 41% of its kinetic energy on Gd, 36% on W and 18% on O. A mode can be low because its atoms are heavy, so these shares needn't show which atom is held most loosely.", "A separate calculation of its harmonic spectrum, by frozen waves, found no imaginary mode at its own wavevectors."]}, "run_times": {"this_property": ["Drawing of randomly displaced supercells: 3 s on 4 vCPUs (AMD EPYC).", "r²SCAN single point, 146 runs (spin-polarised): from 10 s (60 atoms, 6 k-points) to 56 s (100 atoms, 2×2×2 k-mesh) on 16 vCPUs (AMD EPYC), summing to 68 min.", "PBEsol+U single point (20 atoms, 36 k-points, spin-polarised): 21 s on 4 vCPUs (AMD EPYC).", "PBEsol+U single point (20 atoms, 168 k-points, spin-polarised): 28 s on 16 vCPUs (AMD EPYC).", "PBEsol+U relaxation (20 atoms, 36 k-points, spin-polarised, 6 steps): 26 s on 16 vCPUs (AMD EPYC).", "PBEsol+U single point with band energies, 3 runs (20 atoms, 168 k-points, spin-polarised): from 31 s (bands at 15 k-points) to 57 s (bands at 153 k-points) on 16 vCPUs (AMD EPYC), summing to 2.0 min.", "PBEsol+U DFPT permittivity and Born charges with their ground state (20 atoms, 36 k-points, further k-points of its own for the field's response, spin-polarised): 70 s on 16 vCPUs (AMD EPYC).", "phono3py and FourPhonon, phonon Boltzmann transport with three-phonon scattering and randomly sampled four-phonon processes, after a fit of force constants to given forces (20 atoms, 315 three-phonon q-points): 16 min on 16 vCPUs (AMD EPYC).", "Together these used 23 vCPU-hours."]}}